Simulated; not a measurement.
{"formula": "As2Se3", "space_group": "P2_1/c", "property": "a dopant's or impurity's charge states, levels and formation energy", "of": {"defect": "interstitial C"}, "series": ["Guests between the atoms in As2Se3 (P2_1/c)", "C between the atoms in different crystals"], "results": {"r²SCAN+rVV10": {"method": {"name": "r²SCAN+rVV10 supercell at one k-point, searched from several starting structures in PBEsol, corrected for its size, and set against HSE06's band edges, with the energies of the states that are stable or nearly so from a larger supercell of 120 atoms at four k-points", "program": "VASP 6.6.1 for the supercells and the alignment of the band edges, and our DFT code for the host's permittivities, gap in HSE06 and competing phases, with our own scripts for the search, the relaxations and the size correction", "known_error": "As it's run here, against 10 measured levels of interstitials (all in Si or Ge), this method was 0.08 eV off on average, or 7% of the gap (18% at worst), where guessing mid-gap is 27% off. Any that it didn't find in the gap (2) count as at its edge. That passed our mark. The tests of the method as it's run here weren't blind: the calculation, and our rules for which values count, were refined after results on those cases had been seen, though nothing was fitted to them. Formation energies were checked only for 8 interstitial 3d metals in Si, and were 0.43 eV (16%) from measured ones on average, and mostly too low.", "formation_energies": "They are VASP's, all raised by 0.01 eV, which is our DFT code's difference from it on single points at a charge of 0, each with its own elements. That is because VASP's PAW files here are lighter."}, "values": {"host_band_gap_in_HSE06_eV": 2.0, "stable_charges": [2, 0, -1, -2], "further_charges_may_be_stable": true, "transition_levels": [{"charges": "+2/0", "above_valence_band_eV": 0.43, "below_conduction_band_eV": 1.57}, {"charges": "0/-1", "above_valence_band_eV": 1.12, "below_conduction_band_eV": 0.88}, {"charges": "-1/-2", "above_valence_band_eV": 1.39, "below_conduction_band_eV": 0.61}], "formation_energy_with_fermi_level_at_valence_band_top_eV": {"+4": 2.95, "+2": 2.12, "+1": 2.64, "0": 2.98, "-1": 4.1, "-2": 5.49}, "formation_energy_with_fermi_level_in_mid_gap_eV": 2.98, "growth_for_these_energies": {"favours_the_defect": "most", "chemical_potentials_from_elements_at_0_K_eV": {"C": 0.0}, "in_equilibrium_with": ["elemental C"]}, "unpaired_electrons": {"+2": 0, "0": 0, "-1": 1, "-2": 0}, "capture_of_a_carrier": {"check_of_the_relaxation_energy": {"method": "r²SCAN+rVV10 in VASP, on its own structures, corrected for each cell's size", "in_the_first_supercell_at_one_k_point_eV": 0.32, "in_120_atoms_with_four_k_points_eV": 0.3}, "charge_before": -1, "captures": "hole", "zero_phonon_line_eV": 1.12, "relaxation_energy_eV": 0.32, "mean_phonon_energy_meV": null, "huang_rhys_factor": null, "classical_barrier_to_nonradiative_capture_eV": null, "emission_peak_if_radiative_eV": 0.8, "emission_width_at_300_K_eV": 0.32}}, "bader_charges": {"method": "Bader's partition of r²SCAN+rVV10's density in our DFT code, on VASP's structures and spins, in units of e. They are usually much smaller than formal charges.", "by_the_cell's_charge": {"+2": {"guest": -0.82, "nearest_neighbours": [{"element": "As", "count": 1, "mean_charge": 0.77, "in_the_perfect_crystal": 0.53}, {"element": "Se", "count": 2, "mean_charge": 0.24, "in_the_perfect_crystal": -0.35}]}, "0": {"guest": -0.98, "nearest_neighbours": [{"element": "As", "count": 2, "mean_charge": 0.72, "in_the_perfect_crystal": 0.54}, {"element": "Se", "count": 1, "mean_charge": 0.25, "in_the_perfect_crystal": -0.33}]}, "−1": {"guest": -0.99, "nearest_neighbours": [{"element": "As", "count": 2, "mean_charge": 0.71, "in_the_perfect_crystal": 0.54}, {"element": "Se", "count": 1, "mean_charge": -0.03, "in_the_perfect_crystal": -0.39}]}, "−2": {"guest": -1.06, "nearest_neighbours": [{"element": "As", "count": 2, "mean_charge": 0.7, "in_the_perfect_crystal": 0.54}, {"element": "Se", "count": 1, "mean_charge": -0.08, "in_the_perfect_crystal": -0.39}]}}}, "second_code": {"method": "Our DFT code repeated the stable states in r²SCAN+rVV10 as single points on VASP's structures and spins, with its own PAW files and its own energies of the elements. It then searched each for a lower electronic state, with the spin free and the atoms held. The structures, the band edges, any change in a larger supercell and any hydrogen-like estimate are taken from the first calculation, so those aren't checked.", "levels_above_valence_band": {"(+2/0)": {"VASP_eV": 0.43, "dft_eV": 0.43, "difference_as_percent_of_the_gap": 0.1}, "(0/−1)": {"VASP_eV": 1.12, "dft_eV": 1.13, "difference_as_percent_of_the_gap": 0.8}, "(−1/−2)": {"VASP_eV": 1.39, "dft_eV": 1.4, "difference_as_percent_of_the_gap": 0.6}}, "formation_energy_from_the_elements_in_mid_gap": {"VASP_eV": 2.97, "dft_eV": 2.98, "difference_as_percent": 0.4}, "search_by_charge": {"+2": "It found no state more than 0.05 eV lower.", "0": "It found no state more than 0.05 eV lower.", "−1": "It found no state more than 0.05 eV lower.", "−2": "It found no state more than 0.05 eV lower."}}, "g0w0": {"method": "Our DFT code ran G₀W₀ from r²SCAN, without spin–orbit coupling, on the host's own cell, with a k-mesh of 4×2×2, and on the defect's closed shells, with the supercell's 60 sites and one k-point. A closed shell's quasiparticle gives the level with the atoms held, and our own code corrects that for the cell's size, taking its charge as a point. VASP's energy of the relaxation that follows is added where an electron leaves, and subtracted where one arrives. A level that takes several electrons at once is the mean of its steps. These levels weren't converged in the cell's size or checked against measurements, and a d or f level can depend strongly on the functional from which G₀W₀ starts.", "host's_gap_eV": 2.13, "levels": {"(+2/0)": {"r²SCAN+rVV10's_level_as_percent_of_HSE06's_gap": 22, "G₀W₀'s_level_above_its_valence_band_eV": 0.49, "as_percent_of_its_gap": 23, "steps": [{"from_charge": 2, "to_charge": 1, "G₀W₀'s_level_with_the_atoms_held_eV": 0.81, "r²SCAN+rVV10's_relaxation_energy_eV": 0.22, "change_in_a_larger_supercell_eV": 0.01}, {"from_charge": 0, "to_charge": 1, "G₀W₀'s_level_with_the_atoms_held_eV": 0.26, "r²SCAN+rVV10's_relaxation_energy_eV": 0.09, "change_in_a_larger_supercell_eV": 0.02}]}, "(0/−1)": {"r²SCAN+rVV10's_level_as_percent_of_HSE06's_gap": 56, "G₀W₀'s_level_above_its_valence_band_eV": 1.3, "as_percent_of_its_gap": 61, "steps": [{"from_charge": 0, "to_charge": -1, "G₀W₀'s_level_with_the_atoms_held_eV": 1.82, "r²SCAN+rVV10's_relaxation_energy_eV": 0.46, "change_in_a_larger_supercell_eV": -0.06}]}, "(−1/−2)": {"r²SCAN+rVV10's_level_as_percent_of_HSE06's_gap": 70, "G₀W₀'s_level_above_its_valence_band_eV": 1.54, "as_percent_of_its_gap": 72, "steps": [{"from_charge": -2, "to_charge": -1, "G₀W₀'s_level_with_the_atoms_held_eV": 1.31, "r²SCAN+rVV10's_relaxation_energy_eV": 0.29, "change_in_a_larger_supercell_eV": -0.06}]}}}}, "HSE06": {"method": {"name": "HSE06 supercell at one k-point, with the atoms relaxed from where r²SCAN+rVV10 left them after a search in PBEsol, and corrected for its size, with r²SCAN+rVV10's changes of energy in a larger supercell of 120 atoms at four k-points", "program": "Our DFT code, after the semilocal runs in VASP 6.6.1, with our own scripts for the search, the relaxations and the size correction", "known_error": "As it's run here, against 9 measured levels of interstitials (all in Si or Ge), this method was 0.13 eV off on average, or 12% of the gap (28% at worst), where guessing mid-gap is 26% off. Any that it didn't find in the gap (2) count as at its edge. That missed our pass mark, since it lacked over a fifth of the levels. It gave no value for 1 more. The tests of the method as it's run here weren't blind: the calculation, and our rules for which values count, were refined after results on those cases had been seen, though nothing was fitted to them."}, "values": {"host_band_gap_eV": 2.04, "stable_charges": [2, 0, -1, -2], "further_charges_may_be_stable": true, "transition_levels": [{"charges": "+2/0", "above_valence_band_eV": 0.44, "below_conduction_band_eV": 1.6}, {"charges": "0/-1", "above_valence_band_eV": 1.22, "below_conduction_band_eV": 0.82}, {"charges": "-1/-2", "above_valence_band_eV": 1.43, "below_conduction_band_eV": 0.61}], "capture_of_a_carrier": {"check_of_the_relaxation_energy": {"method": "r²SCAN+rVV10 in VASP, on its own structures, corrected for each cell's size", "in_the_first_supercell_at_one_k_point_eV": 0.32, "in_120_atoms_with_four_k_points_eV": 0.3}, "charge_before": -1, "captures": "hole", "zero_phonon_line_eV": 1.22, "relaxation_energy_eV": 0.35, "mean_phonon_energy_meV": null, "huang_rhys_factor": null, "classical_barrier_to_nonradiative_capture_eV": null, "emission_peak_if_radiative_eV": 0.87, "emission_width_at_300_K_eV": 0.34}}}, "DD-RSH-CAM": {"method": {"name": "DD-RSH-CAM supercell at one k-point, with the atoms relaxed from where r²SCAN+rVV10 left them after a search in PBEsol, and corrected for its size, with r²SCAN+rVV10's changes of energy in a larger supercell of 120 atoms at four k-points", "program": "Our DFT code, after the semilocal runs in VASP 6.6.1, with our own scripts for the search, the relaxations and the size correction", "known_error": "As it's run here, against 9 measured levels of interstitials (all in Si or Ge), this method was 0.23 eV off on average, or 20% of the gap (54% at worst), and mostly too high, where guessing mid-gap is 26% off. Any that it didn't find in the gap (2) count as at its edge. That missed our pass mark, since it lacked over a fifth of the levels. It gave no value for 1 more. The tests of the method as it's run here weren't blind: the calculation, and our rules for which values count, were refined after results on those cases had been seen, though nothing was fitted to them."}, "values": {"host_band_gap_eV": 2.16, "stable_charges": [2, 0, -1, -2], "further_charges_may_be_stable": true, "transition_levels": [{"charges": "+2/0", "above_valence_band_eV": 0.51, "below_conduction_band_eV": 1.64}, {"charges": "0/-1", "above_valence_band_eV": 1.26, "below_conduction_band_eV": 0.9}, {"charges": "-1/-2", "above_valence_band_eV": 1.51, "below_conduction_band_eV": 0.64}], "capture_of_a_carrier": {"check_of_the_relaxation_energy": {"method": "r²SCAN+rVV10 in VASP, on its own structures, corrected for each cell's size", "in_the_first_supercell_at_one_k_point_eV": 0.32, "in_120_atoms_with_four_k_points_eV": 0.3}, "charge_before": -1, "captures": "hole", "zero_phonon_line_eV": 1.26, "relaxation_energy_eV": 0.34, "mean_phonon_energy_meV": null, "huang_rhys_factor": null, "classical_barrier_to_nonradiative_capture_eV": null, "emission_peak_if_radiative_eV": 0.92, "emission_width_at_300_K_eV": 0.34}}}}, "agreement": "The functionals r²SCAN+rVV10, HSE06 and DD-RSH-CAM agree that this defect can turn positive (a donor level) or negative (an acceptor level), and that it is stable at a charge of +2, 0, −1 and −2. A level counts here however deep it is, and needn't dope the crystal. Further charges may be stable in each. Of the levels that can be compared, (0/−1) differs most: r²SCAN+rVV10, HSE06 and DD-RSH-CAM put it 56%, 60% and 58% of the way up their gaps, and differ by 4% of the gap. These results aren't independent: the hybrids start from r²SCAN+rVV10's structures and spins, or from each other's, and try no other charge, and r²SCAN+rVV10 takes HSE06's band edges.", "formation_energy_from_the_elements_in_mid_gap": {"about": "The guest comes from its element at 0 K, and any atom that it replaces returns to its own, so no compound limits their chemical potentials. The Fermi level is in the middle of HSE06's gap, and each method has its own lowest charge there. The elements have r²SCAN's structures and magnetic orders in each method, but for weak moments and moves worth under 0.05 eV, and any change that r²SCAN found in a larger supercell is added in each. Unless it's noted otherwise, the r²SCAN and rev-vdW-DF2 values are VASP's, shifted by our DFT code's difference from it on single points in r²SCAN. The HSE06 value comes from the same code and supercells as its levels, with no dispersion forces. The rev-vdW-DF2 value comes from single points in VASP on r²SCAN's structures and spins, at each charge within 0.5 eV of the lowest in r²SCAN. HSE06's and rev-vdW-DF2's formation energies haven't been checked against measurements.", "r²SCAN+rVV10": {"program": "VASP, shifted towards our DFT code", "charge": 0, "energy_eV": 2.98}, "HSE06": {"program": "our DFT code", "charge": 0, "energy_eV": 3.15, "by_charge_with_fermi_level_at_valence_band_top_eV": {"+2": 2.28, "0": 3.15, "−1": 4.37, "−2": 5.79}}, "rev-vdW-DF2": {"program": "VASP, shifted towards our DFT code", "charge": 0, "energy_eV": 2.85}, "agreement": {"on_the_sign": "they agree", "spread_eV": 0.3, "spread_as_percent_of_the_mean_size": 10}}, "explaining_quantities": {"about": "These are for the first supercell, and the charges that came out stable, except those whose energy is only an estimate. Each functional relaxes from the last one's structure, and stops once it's predicted to gain under 8 meV more (16 in r²SCAN, after its first step), so distances may be a few hundredths of an Å off its own minimum, or still the last one's. One k-point can split bonds that should be equal, by as much as 6% for a soft centre in a narrow gap, and so a splitting of that size doesn't show a real distortion. A guest's move off its site may be false too. Orbitals are Kohn–Sham ones at the supercell's one k-point, which misses the band edges, and count from that functional's own valence-band top with no correction for the cell's charge, so they aren't transition levels. The nearest atoms needn't all be bonded.", "host_band_edges_on_r²SCAN+rVV10's_structure_with_the_mean_potentials_aligned": {"r²SCAN+rVV10": {"valence_band_top_eV": 0.0, "conduction_band_bottom_eV": 1.48}, "HSE06": {"valence_band_top_eV": -0.25, "conduction_band_bottom_eV": 1.75}}, "host_static_permittivity_in_r²SCAN_principal_values": [7.4, 12.0, 14.9], "r²SCAN+rVV10": {"moments_and_shares": "within VASP's atomic spheres", "by_charge": {"+2": {"nearest_atoms_Å": {"Se": [1.83, 1.86, 3.21], "As": [1.93]}, "largest_move_of_a_host_atom_Å": 0.71, "the_cell's_moment_μB": 0, "highest_filled_orbital": {"eV": -0.16, "percent_on_the_guest": 0}, "lowest_empty_orbital": {"eV": 0.78, "percent_on_the_guest": 23}}, "0": {"nearest_atoms_Å": {"Se": [1.78, 3.15], "As": [1.93, 1.96]}, "largest_move_of_a_host_atom_Å": 1.19, "the_cell's_moment_μB": 0, "highest_filled_orbital": {"eV": 0.21, "percent_on_the_guest": 2}, "lowest_empty_orbital": {"eV": 1.19, "percent_on_the_guest": 14}}, "-1": {"nearest_atoms_Å": {"Se": [1.83, 3.18], "As": [1.91, 1.93]}, "largest_move_of_a_host_atom_Å": 1.04, "the_cell's_moment_μB": 1, "moment_on_the_guest_μB": 0.22, "highest_filled_orbital": {"eV": 0.59, "percent_on_the_guest": 17}, "lowest_empty_orbital": {"eV": 1.2, "percent_on_the_guest": 18}}, "-2": {"nearest_atoms_Å": {"As": [1.87, 1.9], "Se": [1.87, 3.21]}, "largest_move_of_a_host_atom_Å": 1.08, "the_cell's_moment_μB": 0, "highest_filled_orbital": {"eV": 0.65, "percent_on_the_guest": 15}, "lowest_empty_orbital": {"eV": 1.57, "percent_on_the_guest": 0}}}}, "HSE06": {"moments_and_shares": "Hirshfeld's and Voronoi's, in our DFT code", "by_charge": {"+2": {"nearest_atoms_Å": {"Se": [1.81, 1.84, 3.21], "As": [1.93]}, "largest_move_of_a_host_atom_Å": 0.69, "the_cell's_moment_μB": 0, "highest_filled_orbital": {"eV": -0.16, "percent_on_the_guest": 0}, "lowest_empty_orbital": {"eV": 1.22, "percent_on_the_guest": 25}}, "0": {"nearest_atoms_Å": {"Se": [1.77, 3.12], "As": [1.93, 1.95]}, "largest_move_of_a_host_atom_Å": 1.19, "the_cell's_moment_μB": 0, "highest_filled_orbital": {"eV": 0.17, "percent_on_the_guest": 5}, "lowest_empty_orbital": {"eV": 1.72, "percent_on_the_guest": 17}}, "-1": {"nearest_atoms_Å": {"Se": [1.82, 3.16], "As": [1.9, 1.92]}, "largest_move_of_a_host_atom_Å": 1.05, "the_cell's_moment_μB": 1, "moment_on_the_guest_μB": 0.31, "highest_filled_orbital": {"eV": 0.72, "percent_on_the_guest": 19}, "lowest_empty_orbital": {"eV": 1.73, "percent_on_the_guest": 22}}, "-2": {"nearest_atoms_Å": {"As": [1.86, 1.9], "Se": [1.86, 3.19]}, "largest_move_of_a_host_atom_Å": 1.09, "the_cell's_moment_μB": 0, "highest_filled_orbital": {"eV": 0.73, "percent_on_the_guest": 18}, "lowest_empty_orbital": {"eV": 2.16, "percent_on_the_guest": 0}}}}, "DD-RSH-CAM": {"moments_and_shares": "Hirshfeld's and Voronoi's, in our DFT code", "by_charge": {"+2": {"nearest_atoms_Å": {"Se": [1.81, 1.84, 3.21], "As": [1.93]}, "largest_move_of_a_host_atom_Å": 0.69, "the_cell's_moment_μB": 0, "highest_filled_orbital": {"eV": -0.17, "percent_on_the_guest": 0}, "lowest_empty_orbital": {"eV": 1.38, "percent_on_the_guest": 24}}, "0": {"nearest_atoms_Å": {"Se": [1.76, 3.12], "As": [1.92, 1.95]}, "largest_move_of_a_host_atom_Å": 1.19, "the_cell's_moment_μB": 0, "highest_filled_orbital": {"eV": 0.18, "percent_on_the_guest": 5}, "lowest_empty_orbital": {"eV": 1.86, "percent_on_the_guest": 16}}, "-1": {"nearest_atoms_Å": {"Se": [1.82, 3.15], "As": [1.9, 1.92]}, "largest_move_of_a_host_atom_Å": 1.05, "the_cell's_moment_μB": 1, "moment_on_the_guest_μB": 0.34, "highest_filled_orbital": {"eV": 0.68, "percent_on_the_guest": 18}, "lowest_empty_orbital": {"eV": 1.9, "percent_on_the_guest": 22}}, "-2": {"nearest_atoms_Å": {"As": [1.86, 1.9], "Se": [1.86, 3.19]}, "largest_move_of_a_host_atom_Å": 1.09, "the_cell's_moment_μB": 0, "highest_filled_orbital": {"eV": 0.72, "percent_on_the_guest": 18}, "lowest_empty_orbital": {"eV": 2.29, "percent_on_the_guest": 0}}}}}, "structure": {"host": {"relaxed_in": "r²SCAN+rVV10", "relaxed_by": "our DFT code", "cell": {"a": 4.322, "b": 9.996, "c": 12.807, "beta": 109.2}, "sites": [["As", "4e", 0.108, 0.1757, 0.4892], ["As", "4e", 0.3747, 0.1973, 0.7645], ["Se", "4e", 0.1281, 0.6193, 0.5974], ["Se", "4e", 0.3178, 0.0911, 0.3468], ["Se", "4e", 0.4401, 0.702, 0.3782]], "starting_structure": "a measured one from the Crystallography Open Database"}, "defect_in_r²SCAN+rVV10": {"supercell_vectors_Å": [[0.0, 9.996, 0.0], [0.104, 0.0, 12.094], [12.967, 0.0, 0.006]], "the_16_nearest_atoms_from_the_guest_by_charge_Å": {"+2": [["Se", 0.36, -1.29, 1.24], ["Se", -1.07, -0.37, -1.47], ["As", 0.32, 1.9, 0.19], ["Se", -1.32, 2.2, 1.94], ["Se", 2.41, 1.8, 1.58], ["As", 0.31, 0.97, -3.27], ["As", -1.97, -0.01, 2.83], ["Se", 3.06, -0.13, -1.59], ["Se", 0.65, -3.14, -1.32], ["As", 2.08, -0.29, 2.81], ["Se", -3.52, -0.78, 1.16], ["As", -4.25, 1.25, 0.11], ["Se", 0.77, -1.19, -4.23], ["As", 4.36, 1.09, 0.03], ["Se", -1.58, 3.93, -1.85], ["Se", -1.74, -4.06, 1.44]], "0": [["Se", -0.85, -1.56, -0.03], ["As", 1.41, 0.09, 1.32], ["As", -0.63, 1.48, -1.12], ["Se", -2.27, 2.11, 0.58], ["As", -2.86, -0.03, 1.55], ["Se", 2.33, 2.22, 0.59], ["Se", -1.91, 0.13, -2.69], ["Se", 0.14, 1.04, 3.2], ["Se", 2.25, 0.13, -2.71], ["Se", -0.05, -3.08, -2.46], ["As", 3.76, 1.32, -1.15], ["Se", -0.19, -2.86, 3.01], ["Se", 1.93, -3.95, 0.25], ["Se", 4.39, -0.76, -0.12], ["Se", -4.48, -0.81, -0.07], ["As", -0.6, 1.11, -4.49]], "-1": [["Se", -1.0, 1.5, -0.29], ["As", 1.28, -0.18, -1.41], ["As", -0.71, -1.47, 1.02], ["Se", -2.46, -1.91, -0.64], ["Se", 2.27, -2.25, -0.63], ["Se", -2.02, -0.26, 2.69], ["As", -3.02, 0.21, -1.56], ["Se", -0.12, -1.23, -3.25], ["Se", 2.15, -0.35, 2.73], ["As", 3.68, -1.33, 1.08], ["Se", 4.16, 0.82, 0.08], ["Se", -0.56, 2.99, 3.04], ["As", 2.25, 3.66, 1.38], ["As", 2.17, 3.54, -1.96], ["As", -2.08, 3.89, 1.37], ["Se", -0.55, 2.85, -3.65]], "-2": [["As", 1.15, -0.21, -1.46], ["Se", -1.18, 1.4, -0.39], ["As", -0.74, -1.5, 0.91], ["Se", 2.14, -2.29, -0.74], ["Se", -2.53, -1.93, -0.77], ["Se", 2.03, -0.4, 2.62], ["Se", -2.14, -0.35, 2.57], ["As", -3.0, 0.21, -1.63], ["Se", -0.26, -1.33, -3.38], ["As", 3.57, -1.39, 0.97], ["Se", -0.65, 2.89, 2.9], ["Se", 4.09, 0.74, -0.08], ["As", 2.16, 3.57, 1.27], ["As", 2.09, 3.43, -2.09], ["As", -2.18, 3.78, 1.24], ["As", -0.91, -1.56, 4.28]]}}}, "notes": {"on all the methods": ["Charges from +4 to −2 were calculated, in a supercell of 60 atoms whose images lie 10.0 Å apart. There, at one mean-value k-point, away from Γ, VASP relaxed 175 defect structures with PBEsol, and then, with r²SCAN+rVV10, the best at each charge that the defect held. A relaxation stops, often at its first step in the second functional, once it is predicted to gain under 4 meV more in the first or 8 meV in the second (16 after its first step), and that gain is counted. One that runs out of steps may have up to 50 meV left. The size correction (after Kumagai and Oba) uses a static permittivity of 7.4 to 14.9 by axis. Of the structures in PBEsol, 60 began from random places, at charges of +2, +1, 0, −1 and −2, and two of these came to no usable end. Where PBEsol left other forms near the best there, the lowest few were relaxed in r²SCAN+rVV10 too. Last, ten in PBEsol began from the best structure of a nearby charge. That stage, with its finds carried to nearby charges, lowered the first supercell's own state by 0.18 eV at −1 and 0.22 eV at −2. Since the first supercell's size can decide between close structures, one more of them, at a charge of 0, was relaxed in r²SCAN+rVV10 in a larger one too. No clearly lower state came of that.", "At a charge of +4, +3 and −2 at least one starting structure didn't settle, or moved atoms too far out for this cell, and is left out.", "Only its likeliest places and some random ones were calculated, so a lower one may have been missed.", "A guest that takes a host atom's site, and leaves that atom between the others, can count as this defect too, but the search often misses such forms. The values aren't compared with those of the two as separate defects, which may cost less.", "Only the nearest neighbours are listed, so longer bonds may be left out.", "Every value leaves out spin–orbit coupling, which in r²SCAN+rVV10 hardly changes the host's gap.", "The host was relaxed with its symmetry kept. On a coarser k-mesh that both codes took, VASP's gap with the supercell's PAW files differs from our DFT code's in HSE06 by −0.006 eV (−0.3%), and in DD-RSH-CAM by +0.011 eV (+0.5%).", "DD-RSH-CAM's share of exact exchange comes from the electronic permittivity in r²SCAN, and wasn't made self-consistent. Fitted to the screening in the random-phase approximation on r²SCAN's bands, its inverse range is 1.20 Å⁻¹.", "The search can still miss a lower structure. In 91 settled defects of a random sample, twelve further random starting structures at each charge that they held lowered the least energy at some Fermi level by over 0.1 eV in 11, in r²SCAN's first supercell. The median of those falls was 0.4 eV (17% of the gap), and the largest 1.9 eV. Counting unstable charges too, 27 of 424 states fell by over 0.1 eV. This record's values include no such further random structures.", "At a charge of −1 and −2, the stage with random starts replaced the search's earlier state, for a gain of under 0.5 eV. That earlier state didn't go on to any larger supercell or hybrid, where it could be the lower. ", "To scale any error here, 0.1 eV is 5% of this crystal's gap in HSE06. The tests and other runs of ours that the methods' notes cite mostly used earlier builds of the programs."], "on r²SCAN+rVV10": ["Aligned by the mean electrostatic potential, HSE06's valence-band top lies 0.25 eV below r²SCAN+rVV10's, and its conduction-band bottom 0.26 eV above r²SCAN+rVV10's, whose gap is 1.48 eV with the supercell's settings. Unless it is said below, a deep level stays put while those edges move, so its depth changes by that edge's shift.", "With r²SCAN+rVV10, VASP also relaxed the states that are stable or nearly so in a larger supercell, of 120 atoms whose images lie 15.7 Å apart, and corrected them likewise. That changed their energies by −0.05 eV at +2, −0.04 eV at +1, −0.01 eV at 0, −0.07 eV at −1 and −0.13 eV at −2. In that cell they and the perfect crystal were last relaxed with four k-points in place of one, which by itself changed their energies by up to 0.06 eV. The results include those changes, while the structures and the relaxation that follows a capture are the first cell's. Any other charge takes the change of the nearest one that was repeated. Counting from the valence-band top, the first cell alone gave (+2/0) at 0.41 eV; (0/−1) at 1.18 eV; (−1/−2) at 1.45 eV.", "The level (+2/0) takes more than one electron at once, but there the charge +1 lies 0.09 eV higher, so near that a negative U isn't shown.", "At a charge of +2, it has 2 Se at 1.83 to 1.86 Å and 1 As at 1.93 Å, and one As atom has moved 0.7 Å away from it. At a charge of 0, it has 1 Se at 1.78 Å and 2 As at 1.93 to 1.96 Å, and one Se atom has moved 1.2 Å away from it. At a charge of −1, with one unpaired electron and 54% of the atoms' spin on one C and one Se, it has 1 Se at 1.83 Å and 2 As at 1.92 Å, and one Se atom has moved 1.0 Å away from it. At a charge of −2, it has 2 As at 1.87 to 1.90 Å and 1 Se at 1.87 Å, and one Se atom has moved 1.1 Å away from it.", "At a charge of −1 the defect can capture a hole from the valence-band top, which frees 1.12 eV. The atoms then rearrange, by 20.7 amu^½ Å in mass-weighted distance, and give 0.32 eV to phonons, so the emission peaks at 0.80 eV. Of that relaxation, 0.03 eV is the correction for the cell's size, mostly for the ions' polarisation beyond it. The motion and its forces are only those within the cell. An atom moves by 1.5 Å or more, even to the nearest copy of the final structure. Any error in HSE06's gap passes into these energies. One pair of parabolas doesn't describe so long a move, so the phonons' energy, the Huang–Rhys factor and the barrier can't be trusted. In our tests of an earlier version of this method in GaN, emission peaks were 0.15 to 0.9 eV too low, or 4 to 26% of its gap.", "With the Fermi level at the valence-band top, the formation energy is 3.17 eV at a charge of +3. By these runs that charge is never stable, and in a larger cell the defect may not keep it.", "The size correction reaches 1.8 eV in the first supercell, so the energy at a charge of +4 is less sure.", "The chemical potentials rest on energies at 0 K in r²SCAN+rVV10, by our DFT code, of the elements, the host and any competing phases, each relaxed within its symmetry and searched for lower magnetic states in small cells. Those phases were picked from lists of known and predicted crystals by earlier calculations and learned potentials' estimates, so one may have been missed. Unmeasured cells that seem to be only the host with a little of the guest weren't counted."], "on HSE06": ["Our DFT code then relaxed the perfect cell and seven of the defect's structures in HSE06, on the same lattice but without dispersion forces. The perfect cell's atoms moved by up to 0.04 Å, which gained 0.12 eV, and the defect's structures were given the same moves beforehand. The valence-band top and the gap of 2.04 eV are HSE06's by our DFT code for the crystal's own cell, whose atoms were relaxed likewise, but on a k-mesh and with its symmetry kept. That widened the gap by 0.04 eV.", "At each structure's end our DFT code searched for a lower electronic state, with the net spin free. The atoms were held in that search, so it can miss a state that is lower only once they have moved. For the states that count it found none more than 0.03 eV lower.", "With r²SCAN+rVV10, VASP also relaxed the states that are stable or nearly so in a larger supercell, of 120 atoms whose images lie 15.7 Å apart, and corrected them likewise. That changed their energies by −0.05 eV at +2, −0.04 eV at +1, −0.01 eV at 0, −0.07 eV at −1 and −0.13 eV at −2. In that cell they and the perfect crystal were last relaxed with four k-points in place of one, which by itself changed their energies by up to 0.06 eV. HSE06 wasn't run in that cell, and its energies at those charges are given the same changes. Any other charge takes the change of the nearest one that was repeated.", "As the Fermi level rises through the gap, the defect's charge goes from +2 to 0, then −1, then −2. (+2/0) lies 0.44 eV above the valence-band top and 1.60 eV below the conduction-band bottom. It takes more than one electron at once, but there the charge +1 lies 0.05 eV higher, so near that a negative U isn't shown. (0/−1) lies 1.22 eV above the valence-band top and 0.82 eV below the conduction-band bottom. (−1/−2) lies 1.43 eV above the valence-band top and 0.61 eV below the conduction-band bottom.", "Counting from the valence-band top, the study from r²SCAN+rVV10's energies, in HSE06's gap of 2.00 eV on r²SCAN's structure, has (+2/0) at 0.43 eV; (0/−1) at 1.12 eV; (−1/−2) at 1.39 eV.", "At a charge of +2, it has 2 Se at 1.81 to 1.84 Å and 1 As at 1.93 Å. At a charge of 0, it has 1 Se at 1.77 Å and 2 As at 1.94 Å, and one Se atom has moved 1.2 Å away from it. At a charge of −1, with one unpaired electron and 63% of the atoms' spin on one C and two Se, it has 1 Se at 1.82 Å and 2 As at 1.91 Å, and one Se atom has moved 1.0 Å away from it. At a charge of −2, it has 2 As at 1.86 to 1.90 Å and 1 Se at 1.86 Å, and one Se atom has moved 1.1 Å away from it.", "At a charge of +4 it can rearrange, but the best such structure that was found misses being stable by 0.53 eV where it comes nearest: it has 3 Se at 1.99 Å and 1 As at 2.08 Å, and 2 Se atoms have moved 0.8 to 0.9 Å off their sites, and two Se have formed a bond of 2.38 Å.", "The defect's own relaxation in HSE06 gained 0.07 eV at +4, 0.07 eV at +3, 0.03 eV at +2, 0.02 eV at +1, 0.02 eV at 0, 0.02 eV at −1 and 0.03 eV at −2.", "At a charge of −1 the defect can capture a hole from the valence-band top, which frees 1.22 eV. The atoms then rearrange, by 20.8 amu^½ Å in mass-weighted distance, and give 0.35 eV to phonons, so the emission peaks at 0.87 eV. Of that relaxation, 0.03 eV is the correction for the cell's size, mostly for the ions' polarisation beyond it. The motion and its forces are only those within the cell. An atom moves by 1.5 Å or more, even to the nearest copy of the final structure. Any error in HSE06's gap passes into these energies. One pair of parabolas doesn't describe so long a move, so the phonons' energy, the Huang–Rhys factor and the barrier can't be trusted. This hybrid's light, as it's calculated here, wasn't checked against measurement.", "The charge −1 is stable by only 0.10 eV, which is within this method's error, so it may not be stable at all."], "on DD-RSH-CAM": ["Our DFT code then relaxed the perfect cell and seven of the defect's structures in DD-RSH-CAM, on the same lattice but without dispersion forces. The perfect cell's atoms moved by up to 0.04 Å, which gained 0.12 eV, and the defect's structures were given the same moves beforehand. The valence-band top and the gap of 2.16 eV are DD-RSH-CAM's by our DFT code for the crystal's own cell, whose atoms were relaxed likewise, but on a k-mesh and with its symmetry kept. That widened the gap by 0.04 eV. DD-RSH-CAM's share of exact exchange falls from 100% at short range to 11% at long range, which is the inverse of the crystal's electronic permittivity, and is half way between at 0.4 Å.", "At each structure's end our DFT code searched for a lower electronic state, with the net spin free. The atoms were held in that search, so it can miss a state that is lower only once they have moved. For the states that count it found none more than 0.03 eV lower.", "With r²SCAN+rVV10, VASP also relaxed the states that are stable or nearly so in a larger supercell, of 120 atoms whose images lie 15.7 Å apart, and corrected them likewise. That changed their energies by −0.05 eV at +2, −0.04 eV at +1, −0.01 eV at 0, −0.07 eV at −1 and −0.13 eV at −2. In that cell they and the perfect crystal were last relaxed with four k-points in place of one, which by itself changed their energies by up to 0.06 eV. DD-RSH-CAM wasn't run in that cell, and its energies at those charges are given the same changes. Any other charge takes the change of the nearest one that was repeated.", "As the Fermi level rises through the gap, the defect's charge goes from +2 to 0, then −1, then −2. (+2/0) lies 0.51 eV above the valence-band top and 1.64 eV below the conduction-band bottom. It takes more than one electron at once, but there the charge +1 lies 0.04 eV higher, so near that a negative U isn't shown. (0/−1) lies 1.26 eV above the valence-band top and 0.90 eV below the conduction-band bottom. (−1/−2) lies 1.51 eV above the valence-band top and 0.64 eV below the conduction-band bottom.", "Counting from the valence-band top, the study from r²SCAN+rVV10's energies, in HSE06's gap of 2.0 eV, has (+2/0) at 0.43 eV; (0/−1) at 1.12 eV; (−1/−2) at 1.39 eV. That puts (+2/0) 1.57 eV, (0/−1) 0.88 eV and (−1/−2) 0.61 eV below HSE06's conduction-band bottom.", "At a charge of +2, it has 2 Se at 1.81 to 1.84 Å and 1 As at 1.93 Å. At a charge of 0, it has 1 Se at 1.76 Å and 2 As at 1.93 Å, and one Se atom has moved 1.2 Å away from it. At a charge of −1, with one unpaired electron and 52% of the atoms' spin on one C and one Se, it has 1 Se at 1.82 Å and 2 As at 1.90 to 1.92 Å, and one Se atom has moved 1.1 Å away from it. At a charge of −2, it has 2 As at 1.86 to 1.90 Å and 1 Se at 1.86 Å, and one Se atom has moved 1.1 Å away from it.", "At a charge of +4 it can rearrange, but the best such structure that was found misses being stable by 0.42 eV where it comes nearest: it has 3 Se at 1.99 Å and 1 As at 2.08 Å, and 2 Se atoms have moved 0.8 to 0.9 Å off their sites, and two Se have formed a bond of 2.38 Å.", "The defect's own relaxation in DD-RSH-CAM gained 0.08 eV at +4, 0.07 eV at +3, 0.03 eV at +2, 0.03 eV at +1, 0.02 eV at 0, 0.03 eV at −1 and 0.03 eV at −2.", "At a charge of −1 the defect can capture a hole from the valence-band top, which frees 1.26 eV. The atoms then rearrange, by 20.7 amu^½ Å in mass-weighted distance, and give 0.34 eV to phonons, so the emission peaks at 0.92 eV. Of that relaxation, 0.03 eV is the correction for the cell's size, mostly for the ions' polarisation beyond it. The motion and its forces are only those within the cell. An atom moves by 1.5 Å or more, even to the nearest copy of the final structure. Any error in DD-RSH-CAM's gap passes into these energies. One pair of parabolas doesn't describe so long a move, so the phonons' energy, the Huang–Rhys factor and the barrier can't be trusted. This hybrid's light, as it's calculated here, wasn't checked against measurement."]}, "run_times": ["HSE06 single point, with a search for lower states, in our DFT code, 2 runs (60 to 61 atoms): 178 to 500 s each on 8 vCPUs (AMD EPYC).", "HSE06 relaxation, with a search for lower states, in our DFT code, 9 runs (60 to 61 atoms): 581 to 2,803 s each on 8 vCPUs (AMD EPYC, Intel Xeon).", "HSE06 band edges of the host in our DFT code, 2 runs (20 atoms): 71 to 85 s each on 16 vCPUs (AMD EPYC, Intel Xeon).", "HSE06 relaxation of the host's own cell in our DFT code (20 atoms): 133 s on 8 vCPUs (Intel Xeon).", "DD-RSH-CAM single point, with a search for lower states, in our DFT code, 2 runs (60 to 61 atoms): 362 to 1,065 s each on 8 vCPUs (AMD EPYC, Intel Xeon).", "DD-RSH-CAM relaxation, with a search for lower states, in our DFT code, 8 runs (60 to 61 atoms): 800 to 4,706 s each on 8 vCPUs (AMD EPYC, Intel Xeon).", "DD-RSH-CAM band edges of the host in our DFT code, 2 runs (20 atoms): 46 to 106 s each on 16 vCPUs (AMD EPYC, Intel Xeon).", "DD-RSH-CAM relaxation of the host's own cell in our DFT code (20 atoms): 84 s on 8 vCPUs (AMD EPYC).", "HSE06 single point of a reference in our DFT code (4 atoms): 16 s on 8 vCPUs (AMD EPYC).", "r²SCAN+rVV10 single point, with a search for lower states, in our DFT code, 5 runs (60 to 61 atoms): 64 to 287 s each on 8 vCPUs (AMD EPYC, Intel Xeon).", "r²SCAN+rVV10 single point of a reference in our DFT code (4 atoms): 10 s on 8 vCPUs (Intel Xeon).", "G₀W₀ of the host in our DFT code (20 atoms): 68 s on 16 vCPUs (Intel Xeon).", "G₀W₀ of a doped supercell in our DFT code, 3 runs (61 atoms): 222 to 287 s each on 16 vCPUs (Intel Xeon)."]}